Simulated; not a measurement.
{"formula": "PtCu4Zn4", "space_group": "I4/mmm", "property": "electric field gradients and quadrupole couplings", "method": {"name": "r²SCAN", "program": "dft", "known_error": "These runs use's own PAW data, which differ from the ground state's."}, "notes": ["The gradients are for atoms at rest. Vzz is the tensor's principal value of largest size. A coupling is the size of eQVzz/h, for the isotope's tabulated quadrupole moment Q (Stone, IAEA, INDC(NDS)-0833, 2021).", "Spin–orbit coupling is left out, which can move the gradients at and beside Pt. In our tests it moved some heavy elements' by next to nothing, and Bi's in Bi₂Se₃ by over half.", "We haven't compared a gradient at Pt with measurement, so the known error doesn't cover it."], "caution": "Some of these results are doubtful; see the notes after them.", "structure": {"cell": {"a": 7.896, "c": 3.699}, "sites": [["Pt", "2a", 0, 0, 0], ["Cu", "8i", 0.3402, 0, 0], ["Zn", "8h", 0.3306, 0.3306, 0]], "relaxed_in": "r²SCAN", "starting_structure": "a calculated one from the Alexandria database"}, "values": {"sites": {"Pt": {"Vzz_1e21_V_per_m2": 9.86, "asymmetry": 0.0, "Vzz_axis": "along c"}, "Cu": {"Vzz_1e21_V_per_m2": -2.53, "asymmetry": 0.62, "isotope": "63Cu", "quadrupole_coupling_size_MHz": 13.4, "highest_NQR_line_MHz": 7.14}, "Zn": {"Vzz_1e21_V_per_m2": 1.42, "asymmetry": 0.78, "isotope": "67Zn", "quadrupole_coupling_size_MHz": 4.18, "highest_NQR_line_MHz": 1.15}}}, "ground_state": {"method": "r²SCAN", "program": "dft", "energy_above_hull_meV_per_atom": 39, "magnetic_order": "none"}, "notes_on_the_results": {"notes": ["By Löwdin's projections in the DFT code, Pt's d orbitals hold 9.38 electrons, and dxy + dx²−y² − (dxz + dyz)/2 − dz² is 0.00, with z along the axis of Vzz. These counts move charge from anions to cations, so they compare only between sites with like neighbours, and to about 0.03 electron. A positive imbalance makes Vzz more positive, but uneven p orbitals, which aren't counted, often outweigh it.", "The gradient at Pt is what is left of large parts that cancel.", "At Cu and Zn, a coarser mesh of k-points may change the gradient by up to a quarter, or by 0.04 × 10²¹ V/m² where it is small."]}, "run_times": {"this_property": ["r²SCAN single point with electric field gradients (9 atoms, 3,993 k-points): 1.7 min on 4 vCPUs (Intel Xeon).", "r²SCAN single point with electric field gradients on a coarser k-mesh as a check (9 atoms, 1,536 k-points): 31 s on 4 vCPUs (Intel Xeon).", "r²SCAN single point (9 atoms, 1,029 k-points): 38 s on 4 vCPUs (AMD EPYC).", "Together these used 12 vCPU-minutes."]}}